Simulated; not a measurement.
{"formula": "YMg3Zn4", "space_group": "P4/mmm", "property": "barrier to an atom's migration", "of": {"atom": "Zn", "mechanism": "interstitial", "path": "the easiest"}, "method": {"name": "a search for hops in the learned potential PET-MAD, which gave no path to be calculated in r²SCAN", "program": "UPET 0.3.1 and ASE 3.30", "known_error": "For self-interstitials in our tests, plain r²SCAN was within 0.06 eV of the measured barrier in four pure metals, and 0.8 eV above it in platinum."}, "notes": ["Within one search, any second potential only recalculates the energies, with no atom moved, and its figures aren't given here."], "structure": {"cell": {"a": 4.619, "c": 6.996}, "sites": [["Y", "1a", 0, 0, 0], ["Mg", "1b", 0, 0, 0.5], ["Mg", "1c", 0.5, 0.5, 0], ["Mg", "1d", 0.5, 0.5, 0.5], ["Zn", "4i", 0, 0.5, 0.2661]], "relaxed_in": "r²SCAN", "starting_structure": "a calculated one from the Alexandria database"}, "values": {"barrier_eV": null}, "ground_state": {"method": "r²SCAN", "program": "dft", "energy_above_hull_meV_per_atom": 56, "magnetic_order": "none"}, "notes_on_the_results": {"notes": ["No barrier is given, since the perfect crystal is unstable in the learned potential PET-MAD: relaxed from small random shifts, its atoms end up to 0.5 Å from their sites, and its energy falls by 21 meV per atom, which is too far for the search to follow hops between those sites. That rests on structures that the potential relaxed and DFT didn't."]}, "run_times": {"this_property": ["The learned potential PET-MAD, relaxations and nudged elastic bands for an interstitial's hops, unfinished (65 atoms): 23 s on 16 vCPUs (Intel Xeon)."]}}